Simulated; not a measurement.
{"formula": "Sc10Ga3Sb3", "space_group": "P-62m", "property": "Bader charges", "method": {"name": "r²SCAN, with Bader's analysis of the density", "program": "our DFT code", "known_error": "In our tests on over 100 crystals, our DFT code's and VASP's mean charges of an element differed by 0.01 e in the median, and by about 0.3 e at most, in perchlorates, where our DFT code's match a calculation with all the electrons."}, "notes": ["Sites are numbered by element in the order of the structure's list, and are given only where an element's atoms differ by 0.05 e or more.", "A Bader charge is not an oxidation state: in a salt it's usually smaller, and in an alloy it also counts how the atoms share the space.", "Our own script averages the atoms' charges, and gives any maximum of the density on a bond between two like atoms of a non-metal or metalloid to those atoms.", "Electrons between the atoms, as in an electride, count as an atom's unless the density has a maximum there.", "The values leave out spin–orbit coupling."], "caution": "The crystal's structure or ground state is in some doubt; see the notes after the results.", "structure": {"cell": {"a": 8.205, "c": 6.008}, "sites": [["Sc", "3f", 0.2393, 0, 0], ["Sc", "3g", 0.7636, 0, 0.5], ["Sc", "4h", "1/3", "2/3", 0.238], ["Ga", "3f", 0.6086, 0, 0], ["Sb", "3g", 0.3977, 0, 0.5]], "relaxed_in": "r²SCAN", "starting_structure": "a calculated one, made by putting other elements into a structure from the Materials Project or the Crystallography Open Database and relaxing it with the learned potential PET-OMat"}, "values": {"mean_charges_e": {"Sc": 1.29, "Ga": -2.23, "Sb": -2.05}, "charges_of_unlike_sites_e": {"Sc1": 1.31, "Sc2": 1.17, "Sc3": 1.37}, "mean_basin_volumes_Å3": {"Sc": 14.3, "Ga": 32.6, "Sb": 36.3}, "electrons_outside_the_atoms_per_formula_unit": 0.07}, "ground_state": {"method": "r²SCAN", "program": "our DFT code", "energy_above_hull_meV_per_atom": 0, "magnetic_order": "ferromagnetic", "kind_of_order_is_decided_in_this_method": false}, "notes_on_the_results": {"notes": ["The density has maxima away from the nuclei, whose 0.07 electrons per formula unit belong to no atom.", "The remaining notes are on the crystal's structure and ground state.", "The magnetic order is undecided, since the lowest states are too close to rank with confidence. DFT often gives a metal weak moments that the real one lacks, so this one's may not be real."]}, "run_times": {"this_property": ["Our DFT code, r²SCAN single point with Bader charges (16 atoms, 288 k-points, spin-polarised): 92 s on 16 vCPUs (AMD EPYC)."]}}